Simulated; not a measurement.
{"formula": "Ag2SiTe3", "space_group": "Imm2", "property": "band gap", "method": {"name": "HSE06, without phonons or spin–orbit coupling, but for the values that name the coupling", "program": "dft", "known_error": "In our tests HSE06 closed several narrow gaps, of up to 0.3 eV, and an optical one of 0.75 eV. A zero can also be false where the real crystal has a lower symmetry."}, "notes": ["The calculation keeps the crystal's symmetry, so it could miss a gap that needs orbitals or charges to order, or atoms to pair.", "The remaining notes are on the crystal's structure and ground state.", "r²SCAN+rVV10 puts Cu's and Ag's filled d levels too high, so such a compound's gap is typically 0.6 to 1.1 eV too narrow, and can close."], "values": {"band_gap_eV": 0.0, "band_gap_with_spin_orbit_eV": 0.0}, "structure": {"cell": {"a": 4.319, "b": 13.006, "c": 6.396}, "sites": [["Ag", "4d", 0, 0.3395, 0], ["Si", "2a", 0, 0, 0.0283], ["Te", "2b", 0, 0.5, 0.2849], ["Te", "4d", 0, 0.1613, 0.2361]], "relaxed_in": "r²SCAN+rVV10", "starting_structure": "a calculated one, made by putting other elements into a structure from the Materials Project or the Crystallography Open Database and relaxing it with the learned potential PET-OMat"}, "ground_state": {"method": "r²SCAN+rVV10", "program": "dft", "energy_above_hull_meV_per_atom": 40, "band_gap_eV": 0.0, "band_gap_with_spin_orbit_eV": 0.0, "magnetic_order": "none"}, "notes_on_the_results": {"notes": ["The valence and conduction bands overlap, by at least 0.06 eV.", "When HSE06 is made self-consistent with spin–orbit coupling, any gap is still under 0.05 eV.", "The remaining notes are on the crystal's structure and ground state.", "Another structure of this formula, one built by analogy with a form of Ag₂SiS₃, in space group P2_1/c, lies 25 meV per atom below the crystal."]}, "run_times": {"this_property": ["HSE06 single point with band energies (6 atoms, 135 k-points, bands at 12 k-points): 2.7 min on 16 vCPUs (AMD EPYC).", "HSE06 single point (6 atoms, 135 k-points): 78 s on 16 vCPUs (AMD EPYC).", "HSE06+SOC single point with band energies (6 atoms, 135 k-points, bands at 3 k-points): 7.4 min on 32 vCPUs (AMD EPYC).", "Together these used 5.0 vCPU-hours."]}}